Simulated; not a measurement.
{"property": "how strain changes a hop's barrier", "host": "polar Hf0.5Zr0.5O2 with its cations ordered", "formula": "HfZrO4", "defect": "an interstitial Au", "symbol": "Au_i", "method": "Plane-wave PAW DFT, in a supercell of 144 sites with one k-point away from Γ, Gaussian smearing of 0.01 eV and no symmetry, at 0 K and without vibrations, dispersion or spin–orbit coupling. The starts are the lowest form and the highest saddle of the lowest path for long-range travel that a search with elastic bands had found in r²SCAN, without strain and with an older build. r²SCAN relaxed the atoms to 0.005 eV/Å without strain, and to 0.01 at each strain of the series. The saddle, to twice those forces, came from a minimum-mode search that tested its curvature and order once but not its ends, and was mostly followed by relaxations across that mode and our own Newton steps along it. HSE06 and PBEsol each moved the atoms again, without strain. Each method has its own lattice and elastic constants, and its cutoff's middle is 570 eV in r²SCAN, 510 eV in HSE06 and 510 eV in PBEsol. Each relaxed cell was searched for lower electronic states. A strained one starts from the unstrained structure and magnetic order, so another form may come lower under strain. Dipoles come from the stress less the perfect supercell's, averaged over the defect's own symmetry. Charged formation energies have Kumagai and Oba's correction, with r²SCAN's static permittivity and its slope in the strain. Their dipoles take the band edge's own slope, in place of the program's estimated offset. A barrier is a plain difference of energies.", "known_error": "This kind missed its check against measurements. The main methods missed five measured migration volumes, all small, by 93% of their mean size on average. Only one was in a host with a gap, germanium, where r²SCAN has the right sign but over twice the size. No saddle's anisotropy was checked. A migration volume can depend on the supercell's size, mostly in oxides and Ge. In r²SCAN a larger supercell changed 13 of 77 migration volumes by over 10% and 0.5 Å³, with a median of 19% among those. Ten of them were among the 32 in oxides, and two among the five in Ge.", "definitions": "Strain and stress are positive in tension. The conventional cell's a lies along x and its b in the plane of x and y, and tensors are listed as xx, yy, zz, yz, xz and xy. The elastic dipole is minus the formation energy's slope in the strain, with the atoms' chemical potentials fixed. The relaxation volume is that energy's slope in the pressure, where 1 Å³ is 6.24 meV/GPa. It's the crystal's change of volume at a fixed number of sites. An atom's listed neighbours are only its nearest, and may leave out bonds that are over about a tenth longer. A charged defect's values depend on where its electrons go, and have the Fermi level tied to the valence band's top unless they name the conduction band. Where a strain splits either edge, dipoles and slopes take its mean. The barrier is the saddle's energy over the lowest form's, which needn't lie beside it, and leaves out the defect's formation. The migration dipole is the saddle's less the mean over the lowest form's orientations, and a positive migration volume means that pressure raises the barrier. Under biaxial strain the crystal is a film on the named plane with a free face, and under uniaxial stress a bar along the named direction with free sides, both by linear elasticity.", "notes": ["In the search its energy depended noticeably on the supercell's size.", "Another saddle on the path lay within 0.15 eV of this one, and could become the highest under strain.", "Another form lay within 0.15 eV of the lowest, and could fall below it under strain.", "Another path's top lay within 0.15 eV of this saddle, and could come lower under strain.", "This charge needn't be the stable one at a given Fermi level.", "Without strain, one such path runs only along one line, or any equivalent one, and the search found none as low that spreads further."], "host_crystal": {"space_group": "Pc", "a_b_c_Å": {"r²SCAN": [5.265, 5.051, 5.078], "HSE06": [5.256, 5.046, 5.072], "PBEsol": [5.242, 5.034, 5.056]}, "β_in_r²SCAN_degrees": 90.2, "volume_per_atom_Å3": {"r²SCAN": 11.25, "HSE06": 11.21, "PBEsol": 11.12}, "bulk_modulus_GPa": {"r²SCAN": 214, "HSE06": 215, "PBEsol": 215}, "elastic_constants_in_r²SCAN_GPa": {"C11": 374, "C12": 143, "C13": 108, "C15": -1, "C22": 404, "C23": 130, "C25": 3, "C33": 395, "C35": 2, "C44": 92, "C46": -2, "C55": 89, "C66": 130}, "band_gap_eV": {"r²SCAN": 4.47, "HSE06": 5.63, "PBEsol": 3.93}, "gap_under_pressure_meV_per_GPa": {"r²SCAN": 13.0, "HSE06": 10.9, "PBEsol": 14.0}}, "lowest_form": {"charge": 3, "net_spin_μB": 0, "structure_in_r²SCAN": {"point_group_within_0.1_Å": "1", "in_words": "One Au lies between the sites, with 4 O at 1.95 to 2.01 Å, 1 Zr at 2.64 Å, 1 Hf at 2.73 Å and 1 Zr at 2.83 Å. The host's other largest moves are Zr by 0.41 Å, Hf by 0.35 Å, O by 0.34 Å and Zr by 0.31 Å.", "nearest_atoms_Å": ["Au 0.00 0.00 0.00", "O -1.14 1.31 0.89", "O 1.29 -1.00 -1.07", "O -0.41 1.20 -1.52", "O -0.05 -1.37 1.47", "Zr -2.63 0.09 -0.23", "Hf 0.94 0.22 2.55", "Zr 0.48 2.78 -0.13", "Zr 0.40 -2.80 -0.33"]}, "Bader_charges_and_volumes_in_r²SCAN": "Au +1.02 e and 12.7 Å³; the perfect host's Hf +2.73 e and 9.8 Å³; the perfect host's O -1.36 e and 12.0 Å³; the perfect host's Zr +2.70 e and 9.9 Å³", "elastic_dipole_eV": {"r²SCAN": [46.3, 26.7, 23.8, 0.2, 3.5, 4.3], "HSE06": [48.1, 27.1, 25.2, 0.0, 2.5, 4.7], "PBEsol": [42.6, 24.7, 22.0, 0.3, 3.5, 3.8]}, "relaxation_volume_Å3": {"r²SCAN": 24.5, "HSE06": 25.6, "PBEsol": 22.1}, "relaxation_volume_with_the_Fermi_level_at_the_conduction_band_Å3": {"r²SCAN": 30.7, "HSE06": 30.8, "PBEsol": 28.8}}, "saddle": {"charge": 3, "net_spin_μB": 0, "structure_in_r²SCAN": {"point_group_within_0.1_Å": "1", "in_words": "One Au lies between the sites, with 4 O at 2.00 to 2.18 Å, 2 Hf at 2.60 to 2.63 Å and 1 Zr at 2.70 Å. One O has 1 Au at 2.01 Å, 1 Zr at 2.07 Å, 1 Zr at 2.23 Å and 1 O at 2.40 Å, and lies 0.67 Å from a site of O, which in the perfect crystal has 3 neighbours at a mean 2.11 Å. The host's other largest moves are Hf by 0.59 Å, Zr by 0.40 Å, O by 0.34 Å and Hf by 0.32 Å.", "nearest_atoms_Å": ["O -0.09 -0.39 0.93", "Au 0.09 0.39 -0.93", "O -1.38 -0.07 -2.20", "Zr -1.03 1.42 1.30", "O 1.39 -0.27 -2.43", "O 0.85 2.32 -0.26", "Zr 1.86 -1.46 1.06", "O 1.26 -0.45 2.91", "Hf -0.66 -1.97 -1.72", "Hf 2.41 1.43 -1.62"]}, "Bader_charges_and_volumes_in_r²SCAN": "Au +0.77 e and 14.4 Å³; O -1.02 e and 10.8 Å³", "elastic_dipole_eV": {"r²SCAN": [36.0, 19.0, 28.5, 6.9, -5.9, 4.1], "HSE06": [40.1, 19.3, 31.7, 4.7, -6.5, 6.1], "PBEsol": [32.8, 17.7, 25.5, 7.8, -5.4, 2.9]}, "relaxation_volume_Å3": {"r²SCAN": 21.3, "HSE06": 23.4, "PBEsol": 19.1}, "relaxation_volume_with_the_Fermi_level_at_the_conduction_band_Å3": {"r²SCAN": 27.6, "HSE06": 28.7, "PBEsol": 25.8}}, "hop": {"largest_moves_between_its_ends": "Au by (-0.6, 1.1, -0.3) Å", "barrier_eV": {"r²SCAN": 1.87, "HSE06": 2.25, "PBEsol": 1.63}, "migration_dipole_eV": {"r²SCAN": [-10.3, -7.6, 4.8, 6.9, -9.3, 4.1], "HSE06": [-8.0, -7.8, 6.5, 4.7, -9.0, 6.1], "PBEsol": [-9.7, -6.9, 3.6, 7.8, -8.9, 2.9]}, "migration_volume_Å3": {"r²SCAN": -3.1, "HSE06": -2.1, "PBEsol": -2.9}, "slopes_of_the_barrier": {"meV_per_%_of_biaxial_strain": {"(0 0 1)": {"r²SCAN": 208, "HSE06": 194, "PBEsol": 191}}, "meV_per_%_of_strain_under_uniaxial_stress": {"[1 0 0]": {"r²SCAN": 91, "HSE06": 69, "PBEsol": 84}}}, "classical_rates_with_an_assumed_prefactor_of_1e13_per_s": {"at_400_°C": {"log10_of_hops_per_s": {"r²SCAN": -1.0, "HSE06": -3.8, "PBEsol": 0.8}, "factor_at_1_GPa_of_pressure": {"r²SCAN": 1.4, "HSE06": 1.3, "PBEsol": 1.4}, "range_of_the_methods_in_decades": 4.6}}}, "agreement_of_the_methods": "Each of the defect's volumes and slopes has 3 methods. Of the 7 that aren't close to zero, they agree on every sign, and their range is a median 14% of the largest size.", "series_in_r²SCAN": {"hydrostatic_pressure": {"volume_change_%": [-1.5, 0.0, 1.5], "pressure_GPa": [3.35, 0.0, -3.07], "lowest_form": {"mean_distance_from_Au_to_its_4_nearest_O_Å": [1.972, 1.977, 1.982]}, "saddle": {"mean_distance_from_Au_to_its_4_nearest_O_Å": [2.069, 2.071, 2.073]}, "barrier_eV": [1.808, 1.867, 1.931]}, "biaxial_strain_on_(0 0 1)": {"strain_%": [-2.0, -1.0, 0.0, 1.0, 2.0], "stress_GPa": [-10.07, -4.84, 0.0, 4.34, 8.03], "volume_change_per_unit_strain": 1.4, "lowest_form": {"mean_distance_from_Au_to_its_4_nearest_O_Å": [1.97, 1.973, 1.977, 1.981, 1.986]}, "saddle": {"mean_distance_from_Au_to_its_4_nearest_O_Å": [2.059, 2.064, 2.071, 2.078, 2.08]}, "barrier_eV": [1.485, 1.668, 1.867, 2.079, 2.286]}, "uniaxial_stress_along_[1 0 0]": {"strain_%": [-1.0, 0.0, 1.0], "stress_GPa": [-3.23, 0.0, 3.01], "volume_change_per_unit_strain": 0.53, "lowest_form": {"mean_distance_from_Au_to_its_4_nearest_O_Å": [1.976, 1.977, 1.977]}, "saddle": {"mean_distance_from_Au_to_its_4_nearest_O_Å": [2.075, 2.071, 2.068]}, "barrier_eV": [1.781, 1.867, 1.96]}}, "run_times": ["r²SCAN relaxation and search for lower states of the perfect supercell, in the DFT code (144 atoms): 185 s on 8 vCPUs (AMD EPYC).", "r²SCAN relaxation and search for lower states, in the DFT code (145 atoms): 247 s on 8 vCPUs (AMD EPYC).", "r²SCAN relaxations and searches for lower states under strain of the perfect supercell, in the DFT code, 3 runs (144 atoms): 378 to 863 s each on 8 vCPUs (AMD EPYC).", "r²SCAN relaxations and searches for lower states under strain, in the DFT code (145 atoms): 3,468 s on 8 vCPUs (Intel Xeon).", "r²SCAN saddle search and search for lower states, in the DFT code (145 atoms): 1,849 s on 8 vCPUs (Intel Xeon).", "r²SCAN saddle searches and searches for lower states under strain, in the DFT code (145 atoms): 10,522 s on 8 vCPUs (Intel Xeon).", "HSE06 relaxation and search for lower states of the perfect supercell, in the DFT code (144 atoms): 38 s on one H100.", "HSE06 relaxation and search for lower states, in the DFT code (145 atoms): 2,500 s on 16 vCPUs (Intel Xeon).", "HSE06 saddle search and search for lower states, in the DFT code (145 atoms): 9,688 s on 16 vCPUs (Intel Xeon).", "PBEsol relaxation and search for lower states of the perfect supercell, in the DFT code (144 atoms): 92 s on 8 vCPUs (AMD EPYC).", "PBEsol relaxation and search for lower states, in the DFT code (145 atoms): 361 s on 8 vCPUs (Intel Xeon).", "PBEsol saddle search and search for lower states, in the DFT code (145 atoms): 659 s on 8 vCPUs (Intel Xeon)."]}